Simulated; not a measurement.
{"formula": "TaNb4W3", "space_group": "Pmna", "property": "orbital make-up of the electronic states", "method": {"name": "r²SCAN, with Löwdin's projections of the states", "program": "our DFT code", "known_error": "In our tests on 61 crystals, our DFT code and VASP agreed within 0.05 eV on a centre and 1 point on a share nine times in ten, but another choice of orbitals often changes a share by 10 to 60% of itself, and typically moves a centre by 0.1 eV, or by 0.3 for an early metal's d and 0.7 for a metal's p."}, "notes": ["Our DFT code projects the states on free atoms' orbitals, made orthogonal by Löwdin's method, and our own script averages over energy, so counts and shares are approximate.", "A shell's centre is the mean energy of the middle 80% of its filled states, over all its element's atoms, and its marks are the means around their 10% and 90% points. Its count includes its share of the bonds, so a formally empty shell has one too.", "Energies are from the Fermi level, and states are counted down to −17 eV. A shell may have gaps between its marks, so its centre is a mean and needn't be a level. Weight in a distant band can pull a mark far out, and the centre too.", "Densities of states are of both spins, and are converged to about 5%, except beside narrow peaks and in dips. Those at the Fermi level are averaged over about 0.1 eV, so beside a steep edge they take in its tail.", "The rest of the states lies in shells that aren't named, such as most elements' outer s, or in no orbital, as between the atoms. Most metals' empty p shells aren't projected on, so their neighbours' counts and shares take in part of that weight.", "These states are calculated without spin–orbit coupling, which would split Ta 5d and W 5d."], "values": {"filled_shells": {"Ta 5d": {"electrons_per_atom": 4.0, "centre_eV": -1.88, "lower_mark_eV": -3.9, "upper_mark_eV": -0.4}, "Nb 4d": {"electrons_per_atom": 4.3, "centre_eV": -1.9, "lower_mark_eV": -3.9, "upper_mark_eV": -0.4}, "W 5d": {"electrons_per_atom": 4.9, "centre_eV": -2.07, "lower_mark_eV": -3.9, "upper_mark_eV": -0.5}}, "states_at_the_fermi_level_per_eV_per_atom": 0.91, "mean_states_per_eV_per_atom_in_ranges_from_the_fermi_level": {"−1.5 to 0 eV": 1.28, "−0.3 to 0 eV": 1.12, "0 to 0.3 eV": 0.71, "0 to 1.5 eV": 0.47}, "shares_at_the_fermi_level_percent": {"Nb 4d": 48, "W 5d": 27, "Ta 5d": 11, "the rest": 15}, "states_at_the_fermi_level_per_eV_per_atom_of_its_element": {"Ta 5d": 0.8, "Nb 4d": 0.87, "W 5d": 0.65}}, "structure": {"cell": {"a": 6.462, "b": 6.49, "c": 6.503}, "sites": [["Ta", "2a", 0, 0, 0], ["Nb", "2b", 0.5, 0, 0], ["Nb", "2c", 0.5, 0.5, 0], ["Nb", "4g", 0.25, 0.2547, 0.25], ["W", "2d", 0, 0.5, 0], ["W", "4g", 0.25, 0.7468, 0.25]], "relaxed_in": "r²SCAN", "starting_structure": "a calculated one from the Alexandria database"}, "ground_state": {"method": "r²SCAN", "program": "our DFT code", "energy_above_hull_meV_per_atom": 28, "magnetic_order": "none"}, "notes_on_the_results": {"notes": ["Within 1.5 eV of the Fermi level the density of states, per eV and atom and averaged over about 0.1 eV, is highest (1.54) at −0.65 eV. It stays above half of that from −2.28 to +0.13 eV, which reaches beyond those 1.5 eV. Within 1.5 eV of the Fermi level it is lowest (0.34) at +0.80 eV."]}, "run_times": {"this_property": ["Our DFT code, r²SCAN single point with density of states (16 atoms, 6×6×6 k-mesh, 10×10×10 k-mesh for the density of states): 1.8 min on 16 vCPUs (Intel Xeon)."]}}